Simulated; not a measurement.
{"formula": "KGdSe4", "space_group": "P4/nbm", "property": "altermagnetism and spin splitting", "method": {"name": "r²SCAN+rVV10", "program": "dft", "known_error": "Its classing of a given order agreed with a second analysis for all 137 antiferromagnets in our tests, so it is as sure as the calculated order and structure."}, "notes": ["In the calculated order, spins are opposed in all of the Gd–Gd pairs at 4.43 Å and in none at 6.27 Å. The real crystal's pattern can be another.", "The remaining notes are on the crystal's structure and ground state.", "r²SCAN+rVV10 can choose the wrong magnetic order, or give one to a crystal that really has none."], "caution": "The crystal's structure or ground state is in some doubt; see the notes after the results.", "structure": {"origin_choice": 2, "cell": {"a": 6.265, "c": 8.181}, "sites": [["K", "2a", 0.25, 0.25, 0], ["Gd", "2b", 0.25, 0.25, 0.5], ["Se", "8m", 0.1147, 0.8853, 0.2876]], "relaxed_in": "r²SCAN+rVV10", "starting_structure": "a calculated one, made by putting other elements into a structure from the Materials Project or the Crystallography Open Database and relaxing it with the learned potential PET-OMat"}, "values": {"is_altermagnet": false, "largest_spin_moment_within_a_sphere_μB": 7.02}, "ground_state": {"method": "r²SCAN+rVV10", "program": "dft", "energy_above_hull_meV_per_atom": 0, "magnetic_order": "antiferromagnetic"}, "notes_on_the_results": {"notes": ["It isn't an altermagnet, since an inversion takes one spin's atoms to the other's, which makes the two spins' bands the same at every k-point. None of the orders that were searched is one.", "The remaining notes are on the crystal's structure and ground state.", "At its size, the gap in r²SCAN+rVV10 is typically 20 to 40% too narrow, by our tests, and can be under half the real one."]}}